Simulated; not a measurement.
{"formula": "Sr3CoTaO7", "space_group": "Fmm2", "property": "orbital make-up of the electronic states", "method": {"name": "r²SCAN+U (U = 2.3 eV on Co), with Löwdin's projections of the states", "program": "our DFT code", "known_error": "In our tests on eleven compounds of Cr to Ni, VASP's U, which acts on other orbitals than our DFT code's, gave the d states 1 to 9 points more of the valence edge, in one made the lowest empty state another band's, and moved the d states' centre up by up to 0.4 eV and the anion's p down by up to 0.6 in the five where those were compared, while another choice of orbitals often changes a share by 10 to 60% of itself."}, "notes": ["Our DFT code projects the states on free atoms' orbitals, made orthogonal by Löwdin's method, and our own script averages over energy, so counts and shares are approximate.", "A shell's centre is the mean energy of the middle 80% of its filled states, over all its element's atoms, and its marks are the means around their 10% and 90% points. Its count includes its share of the bonds, so a formally empty shell has one too.", "What a shell has below the lowest energy that is counted, as in the 2s bands of N, O and F, is left out, so its count can be short.", "Energies are from the valence-band top, and states are counted down to −12 eV. A shell may have gaps between its marks, so its centre is a mean and needn't be a level. Weight in a distant band can pull a mark far out, and the centre too.", "The U lowers the filled states of the shell that it acts on and raises the empty ones, so these figures depend on its size.", "The shares of the highest filled and the lowest empty state are means over any states that are degenerate with them. Those within 0.3 eV can differ, since a flatter band nearby can outweigh that state.", "The rest of the states lies in shells that aren't named, such as most elements' outer s, or in no orbital, as between the atoms. Most metals' empty p shells aren't projected on, so their neighbours' counts and shares take in part of that weight.", "The empty d shell of Sr is projected on for the shares, and not for the counts.", "The d shell of Sr is wide enough to take in part of the neighbours' states, so its weight in the filled states can be too high.", "These states are calculated without spin–orbit coupling, which would split Ta 5d.", "The remaining notes are on the crystal's structure and ground state.", "In our tests on oxides, the gap in r²SCAN with a U missed measured ones by 0.5 eV on average, and was about as often too wide as too narrow.", "r²SCAN+U can choose the wrong magnetic order, or give one to a crystal that really has none.", "With a U, an order of the d orbitals can distort a crystal far more than it really does."], "caution": "The crystal's structure or ground state is in some doubt; see the notes after the results.", "values": {"filled_shells": {"Co 3d": {"electrons_per_atom": 6.8, "centre_eV": -4.89, "lower_mark_eV": -6.7, "upper_mark_eV": -1.3}, "Ta 5d": {"electrons_per_atom": 2.4, "centre_eV": -5.41, "lower_mark_eV": -7.1, "upper_mark_eV": -3.5}, "O 2p": {"electrons_per_atom": 5.1, "centre_eV": -3.11, "lower_mark_eV": -5.8, "upper_mark_eV": -1.2}}, "shares_within_0.3_eV_of_the_valence_band_top_percent": {"O 2p": 70, "Co 3d": 25, "Sr 4d": 2, "the rest": 3}, "shares_within_0.3_eV_of_the_conduction_band_bottom_percent": {"Co 3d": 55, "Ta 5d": 29, "O 2p": 12, "Sr 4d": 2, "the rest": 2}, "shares_of_the_highest_filled_state_percent": {"O 2p": 74, "Co 3d": 22, "Sr 4d": 2, "the rest": 2}, "shares_of_the_lowest_empty_state_percent": {"Ta 5d": 97, "Sr 4d": 2}}, "structure": {"cell": {"a": 5.523, "b": 5.582, "c": 21.136}, "sites": [["Sr", "4a", 0, 0, 0], ["Sr", "4a", 0, 0, 0.1634], ["Sr", "4a", 0, 0, 0.3737], ["Co", "4a", 0, 0, 0.5776], ["Ta", "4a", 0, 0, 0.7785], ["O", "4a", 0, 0, 0.4838], ["O", "4a", 0, 0, 0.6886], ["O", "4a", 0, 0, 0.8755], ["O", "8b", 0.25, 0.25, 0.0853], ["O", "8b", 0.25, 0.25, 0.2831]], "relaxed_in": "r²SCAN+U (U = 2.3 eV on Co)", "starting_structure": "a calculated one from the Materials Project"}, "ground_state": {"method": "r²SCAN+U", "program": "our DFT code", "energy_above_hull_meV_per_atom": 40, "magnetic_order": "antiferromagnetic", "kind_of_order_is_decided_in_this_method": false}, "notes_on_the_results": {"notes": ["The remaining notes are on the crystal's structure and ground state.", "The crystal's structure is within 0.1 Å of space group I4mm.", "The crystal's relaxation began in space group P4mm with 24 atoms in the primitive cell, and didn't keep that symmetry.", "Another structure of this formula, one from the Materials Project in space group Aea2, lies 14 meV per atom below the crystal.", "The electrons with a U may settle in several states, and this is the lowest that a search found in this cell."]}, "run_times": {"this_property": ["Our DFT code, r²SCAN+U single point with density of states, 2 runs (48 atoms, 5×5×5 k-mesh, 10×10×10 k-mesh for the density of states, spin-polarised): 36 to 39 min each on 16 vCPUs (Intel Xeon).", "Of these, the runs added for the analysis of the shells (methods run: r²SCAN+U) used 9.7 vCPU-hours.", "Of these, the runs added for the analysis of the band edges (methods run: r²SCAN+U) used 10 vCPU-hours.", "A calculation may also rest on runs that weren't added for it."]}}